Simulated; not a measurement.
{"material": "amorphous SiO₂/largely crystalline HfO₂ with an oxide layer of 50% Gd and 50% Ge", "family": "dipole layers between amorphous silica and largely crystalline hafnia", "design": {"dopant": "Ge", "codopant": "Gd", "share": 50}, "added_cations_1e14_per_cm2": {"Gd": 3.63, "Ge": 3.63}, "method": "Learned potentials made this structure. NEP89 quenched the two films, and PET-MAD relaxed them, and then, with every mass set to 25 u, melted the middle of the stack at 5000 K, held it at 3200 K for 4.5 ps, cooled it to 1400 K in 9 ps and then to 100 K, and relaxed it. r²SCAN in VASP at 420 eV (PAW, Γ point, dipole correction) then relaxed it for up to 12 steps, towards 0.12 eV/Å. Atoms tagged 0 stayed where the potentials put them, and those tagged 2 moved as one body. A threshold shift is the vacuum step of a blank, which is the same stack with a layer of HfO₂, less this stack's. The learned potential is poor for open 4f shells, so it melted Y in place of Gd, and only the DFT relaxation tells the two apart. There Gd is trivalent, with its 4f electrons held in the core, so their levels are left out of the gap. Our DFT code has no PAW file of Eu, Gd or Yb with 4f in the core, so VASP calculated these cells. The undoped ones are our DFT code's.", "check_against_measurements": {"summary": "This method missed its check against measured shifts twice. At first, against the stack with no layer, only three of La, Al, Y, Mg and Sc had the right sign, where four were asked. The blank was brought in after that, and Ti, Ta, Sr and three lanthanides were tried, the last with Y standing in for them in the melt. Differences between layers were then 0.32 V off (root mean square), where 0.25 was allowed and predicting no change gives 0.44. Against the blank, ten of the 11 shifts were too negative, and two of the three measured as positive weren't reproduced. The most negative shift was about twice the largest reported for it, and for the four new elements with negative measured shifts, differences were no better than predicting none. So the check supports a large change's direction, and not its size. Most measured doses are unknown, and two values are inferred from abstracts. The other elements, and the gap, thickness and energy, are unchecked.", "properties": {"threshold shift": {"bar": "missed, with differences between layers 0.32 V off, where 0.25 was allowed and predicting no change gives 0.44, and two of three measured positive shifts not reproduced", "least_change_taken_as_resolved": "0.75 V"}}}, "limits": "There is no silicon channel, gate metal or fixed charge, and the layer was put at the interface by hand. The potentials have no explicit long-range electrostatics. PET-MAD's energies favour large dipoles more than r²SCAN's do, so it probably exaggerates differences between layers. The slab's free faces can set its gap. The melt's height is fixed by an assumed volume for each oxide, which the added thickness mostly repeats.", "zero_of_the_shifts": "The blank only adds HfO₂ to HfO₂, which should shift nothing, yet its vacuum step lies 0.26 ± 0.05 V from that of the stack with no layer, for an unknown cause. So the zero of these shifts is unsure by about that much, and those from the blank were mostly more negative than the measured ones.", "cells": 125, "threshold_shift_V": {"mean": -0.28, "standard_error": 0.069}, "added_thickness_angstrom": {"mean": 2.674, "standard_error": 0.023}, "slab_gap_r2SCAN_plus_HSE06_opening_eV": {"mean": 4.939, "standard_error": 0.06}, "energy_per_cation_from_crystalline_oxide_eV": {"mean": 0.05, "standard_error": 0.033}, "single_cells_shifts_V": [1.04, 0.36, 0.12, -0.74, -0.69, 0.46, -0.06, -0.63, -0.82, -0.34, -0.85, -0.39, -0.6, -0.47, 1.59, -0.39, -0.5, -0.64, -0.93, -0.01, 0.47, -1.09, -0.43, -0.16, 0.16, 1.3, -0.7, -0.84, -0.03, -0.01, -0.33, -0.23, -0.81, 0.06, -0.0, -0.79, -0.14, 0.12, 0.48, -1.13, -0.48, 1.58, -0.19, 0.13, -1.12, 0.46, 0.04, 0.88, 0.24, -0.59, 1.56, 0.38, -0.44, -0.57, -0.95, -0.13, -1.47, -0.1, 1.12, 0.61, -0.74, 0.78, -1.24, 0.29, -0.44, -0.59, 0.05, -1.53, 0.11, 1.09, -1.46, -1.01, -0.82, -1.32, -1.84, -1.4, -0.4, -0.95, 0.26, -1.34, -0.78, -0.47, -0.04, -0.79, 0.22, -0.54, -0.82, -1.41, 0.39, -1.55, -0.52, 0.26, 0.34, -1.26, -0.04, -0.53, -1.88, -1.38, -0.56, 0.1, -0.93, -0.62, -0.83, -0.51, -0.43, -0.17, -0.53, 0.56, -1.41, -0.83, -0.8, 1.39, 0.71, 0.65, 0.45, -0.99, 0.17, 0.78, 0.46, 1.45, -0.64, -0.75, -0.02, 0.89, -1.7], "report": "Means over 125 cells, each ± its standard error. Learned potentials melted, quenched and relaxed them, and r²SCAN relaxed their middles further.\nLeft out: 3 because the gap was under 0.2 eV.\nThreshold shift from the blank: −0.28 ± 0.07 V. Single cells scatter by 0.77 V, with quartiles of −0.81, −0.43 and +0.22 V.\nThat is a dipole of −0.10 ± 0.03 D for each added cation, counted positive where the hafnia's side is positive.\nFrom the stack with no layer, the shift would be −0.02 ± 0.07 V. The check against measurements didn't settle which zero is better.\nFormal ionic charges on the same atoms, with no electronic screening, would give −0.33 ± 0.41 V from the blank.\nMeasured with Gd alone, in other stacks: about −0.35 V from a cap of unknown dose, though +0.11 V without the gate's silicon overlayer (Caraveo-Frescas et al., Applied Physics Letters, 2012).\nNo measured shift was compared for Ge.\nGd: effective coordination number 5.2, with Gd–O bonds of 2.28 Å. Of its oxygens, 38% also bind Si and 57% Hf. Its depths have a standard deviation of 1.9 Å.\nGe: effective coordination number 4.1, with Ge–O bonds of 1.77 Å. Of its oxygens, 29% also bind Si and 54% Hf. Its depths have a standard deviation of 1.9 Å.\nAgainst the stack with no layer, Si–O–Si bridges change by −1.8 ± 0.2 a cell, and oxygens on just one Si by +3.7 ± 0.4. Against the blank, whose HfO₂ itself opens about two bridges, they change by +0.3 ± 0.2 and −0.4 ± 0.4.\nCells with an O–O bond: 1.\nThickness added to the stack with no layer: +2.67 ± 0.02 Å. The melt was held 2.66 Å taller, by an assumed 36.7 Å³ for each added cation with its oxygen, so this thickness mostly repeats an input.\nGap of the whole slab: 4.94 ± 0.06 eV, against 5.09 in the blank. It is r²SCAN's mean of 3.80 eV, plus the 1.14 eV that HSE06 adds in 4 of the cells.\nIn r²SCAN the highest filled state lies 93% on O, with 34% in the two unmelted outer layers. In r²SCAN the lowest empty state lies 41% on Hf, 32% on O, 17% on Ge, 8% on Gd, with 26% in the two unmelted outer layers. A state's shares are of its weight inside VASP's PAW spheres, and another division would give other shares.\nEnergy to take in a cation from Gd₂O₃ (space group 206, relaxed in r²SCAN in VASP) and GeO₂ (space group 136, relaxed in r²SCAN in VASP): +0.05 ± 0.03 eV. It includes what the fast quench leaves in the glass.\nThe learned potential is poor for open 4f shells, so it melted Y in place of Gd, and only the DFT relaxation tells the two apart. The undoped ones are our DFT code's.\nr²SCAN's root mean square force on the melted atoms was 0.27 eV/Å before it relaxed them. The largest force left in a cell has a median of 0.13 eV/Å, and is at most 1.20.", "run_times": ["melt and quench of 2 cells with the learned potential PET-MAD, 64 runs (166 atoms): 2,104 to 4,694 s each on 4 vCPUs (AMD EPYC, Intel Xeon).", "r²SCAN relaxation in VASP, 128 runs (166 atoms): 551 to 18,823 s each on 16 vCPUs (AMD EPYC, Intel Xeon).", "HSE06 single point in VASP, 4 runs (166 atoms): 1,430 to 2,333 s each on 16 vCPUs (AMD EPYC, Intel Xeon)."]}